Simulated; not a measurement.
{"formula": "Mn2N", "space_group": "C2/m", "property": "orbital make-up of the electronic states", "method": {"name": "r²SCAN, with Löwdin's projections of the states", "program": "our DFT code", "known_error": "In our tests on 61 crystals, our DFT code and VASP agreed within 0.05 eV on a centre and 1 point on a share nine times in ten, but another choice of orbitals often changes a share by 10 to 60% of itself, and typically moves a centre by 0.1 eV, or by 0.3 for an early metal's d and 0.7 for a metal's p."}, "notes": ["Our DFT code projects the states on free atoms' orbitals, made orthogonal by Löwdin's method, and our own script averages over energy, so counts and shares are approximate.", "A shell's centre is the mean energy of the middle 80% of its filled states, over all its element's atoms, and its marks are the means around their 10% and 90% points. Its count includes its share of the bonds, so a formally empty shell has one too.", "What a shell has below the lowest energy that is counted, as in the 2s bands of N, O and F, is left out, so its count can be short.", "Energies are from the Fermi level, and states are counted down to −12 eV. A shell may have gaps between its marks, so its centre is a mean and needn't be a level. Weight in a distant band can pull a mark far out, and the centre too.", "Densities of states are of both spins, and are converged to about 5%, except beside narrow peaks and in dips. Those at the Fermi level are averaged over about 0.1 eV, so beside a steep edge they take in its tail.", "The rest of the states lies in shells that aren't named, such as most elements' outer s, or in no orbital, as between the atoms. Most metals' empty p shells aren't projected on, so their neighbours' counts and shares take in part of that weight.", "The remaining notes are on the crystal's structure and ground state.", "r²SCAN can give a metal moments that are too large, or that the real one lacks, and can choose the wrong order.", "r²SCAN's large moments on Mn made several metals' volumes over 5% too large in our tests."], "values": {"filled_shells": {"Mn 3d": {"electrons_per_atom": 5.4, "centre_eV": -3.19, "lower_mark_eV": -5.9, "upper_mark_eV": -1.2}, "N 2p": {"electrons_per_atom": 4.4, "centre_eV": -5.29, "lower_mark_eV": -7.3, "upper_mark_eV": -1.5}}, "states_at_the_fermi_level_per_eV_per_atom": 0.3, "mean_states_per_eV_per_atom_in_ranges_from_the_fermi_level": {"−1.5 to 0 eV": 0.51, "−0.3 to 0 eV": 0.26, "0 to 0.3 eV": 0.26, "0 to 1.5 eV": 0.42}, "shares_at_the_fermi_level_percent": {"Mn 3d": 71, "N 2p": 11, "the rest": 17}, "states_at_the_fermi_level_per_eV_per_atom_of_its_element": {"Mn 3d": 0.32, "N 2p": 0.1}}, "structure": {"cell": {"a": 4.834, "b": 3.03, "c": 4.527, "beta": 92.1}, "sites": [["Mn", "4i", 0.3201, 0, 0.743], ["N", "2a", 0, 0, 0]], "relaxed_in": "r²SCAN", "starting_structure": "a calculated one from the Materials Project"}, "ground_state": {"method": "r²SCAN", "program": "our DFT code", "energy_above_hull_meV_per_atom": 4, "magnetic_order": "antiferromagnetic"}, "notes_on_the_results": {"notes": ["Within 1.5 eV of the Fermi level the density of states, per eV and atom and averaged over about 0.1 eV, is highest (1.39) at the upper end of that range. Within 1.5 eV of the Fermi level it is lowest (0.22) at +0.85 eV.", "The remaining notes are on the crystal's structure and ground state.", "The crystal's relaxation began in space group P-3m1 with 3 atoms in the primitive cell, and didn't keep that symmetry."]}, "run_times": {"this_property": ["Our DFT code, r²SCAN single point with density of states (6 atoms, 1,152 k-points, 7,935-point k-mesh for the density of states, spin-polarised): 35 s on 16 vCPUs (AMD EPYC)."]}}